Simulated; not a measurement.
{"formula": "Pd2CuAg6", "space_group": "C2/m", "property": "Bader charges", "method": {"name": "r²SCAN, with Bader's analysis of the density", "program": "our DFT code", "known_error": "In our tests on over 100 crystals, our DFT code's and VASP's mean charges of an element differed by 0.01 e in the median, and by about 0.3 e at most, in perchlorates, where our DFT code's match a calculation with all the electrons."}, "notes": ["Sites are numbered by element in the order of the structure's list, and are given only where an element's atoms differ by 0.05 e or more.", "A Bader charge is not an oxidation state: in a salt it's usually smaller, and in an alloy it also counts how the atoms share the space.", "Our own script averages the atoms' charges, and gives any maximum of the density on a bond between two like atoms of a non-metal or metalloid to those atoms.", "Electrons between the atoms, as in an electride, count as an atom's unless the density has a maximum there."], "structure": {"cell": {"a": 8.962, "b": 4.016, "c": 8.486, "beta": 108.67}, "sites": [["Pd", "4i", 0.3337, 0, 0.4444], ["Cu", "2a", 0, 0, 0], ["Ag", "4i", 0.0018, 0, 0.3329], ["Ag", "4i", 0.3334, 0, 0.1089], ["Ag", "4i", 0.3353, 0, 0.7792]], "relaxed_in": "r²SCAN", "starting_structure": "a calculated one from the Alexandria database"}, "values": {"mean_charges_e": {"Pd": -0.17, "Cu": 0.15, "Ag": 0.03}, "charges_of_unlike_sites_e": {"Ag1": 0.06, "Ag2": 0.0, "Ag3": 0.03}, "mean_basin_volumes_Å3": {"Pd": 16.7, "Cu": 13.3, "Ag": 16.3}}, "ground_state": {"method": "r²SCAN", "program": "our DFT code", "energy_above_hull_meV_per_atom": 62, "magnetic_order": "none"}, "run_times": {"this_property": ["Our DFT code, r²SCAN single point with Bader charges (9 atoms, 675 k-points): 10 s on 16 vCPUs (AMD EPYC)."]}}